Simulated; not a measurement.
{"formula": "HoErO2S", "space_group": "P3m1", "property": "relaxed structure and formation energy", "method": {"name": "r²SCAN", "program": "our DFT code", "known_error": "On compounds of trivalent lanthanides with 4f in the core in our tests, it missed measured volumes by 1.5% and five formation enthalpies by 0.1 eV per atom on average. Its competing phases and elements may have used any of our builds. Put on one zero, their energies agreed within 0.13 meV per atom in nine of ten, but about one magnetic run in fifty ended in another state."}, "notes": ["A learned potential took the relaxation's first steps, and DFT finished it. No distortion of lower symmetry was looked for, except any that an order of spins or orbitals brings, so the crystal may be unstable against one.", "The hull is built from a list of measured and predicted phases of these elements, in the same method. Most of those were relaxed by a learned potential and then loosely by DFT, which in a few left the potential's cell as it was.", "A label such as O1 counts that element's sites, in the structure's order.", "Our list of phases has no other structure of this formula, so none was compared.", "Ho and Er are calculated as trivalent, with their 4f electrons held in the core, so those moments and levels are left out. Their PAW files are pslibrary's, regenerated with an added f projector that was set by agreement with VASP.", "Holding 4f in the core leaves false steps in formation energy from one lanthanide to the next. In our tests against measurement, and relative to La₂O₃, the sesquioxides in plain r²SCAN are bound too weakly by 0.4 eV for each Pr, 0.25 for Nd and 0.1 for Sm, and too strongly by up to 0.1 for Tb to Er and 0.2 for Tm. Gd's and Lu's, with 4f in the valence, are 0.15 and 0.2 too weak on that scale. The steps are smaller in alloys. The energy above the hull mostly cancels these steps. A frozen 4f shell overstates the lanthanides' contraction. In our r²SCAN tests against measured cells, insulators' volumes were typically 2% too large with Pr or Nd and 1 to 2% too small with Dy to Tm, against 0.5% too large with Y, La or Lu.", "The gap in r²SCAN is usually too narrow, but the 4f levels that are left out, above all Pr's and Tb's, can really lie inside a wide gap, and make the real one narrower still."], "structure": {"cell": {"a": 3.75, "c": 6.537}, "sites": [["Ho", "1a", 0, 0, 0], ["Er", "1b", "1/3", "2/3", 0.433], ["O", "1a", 0, 0, 0.3466], ["O", "1b", "1/3", "2/3", 0.0888], ["S", "1c", "2/3", "1/3", 0.7156]], "relaxed_in": "r²SCAN", "before_relaxation": {"source": "a calculated one from the Open Quantum Materials Database", "space_group": "P3m1", "cell": {"a": 3.757, "c": 6.534}, "sites": [["Ho", "1a", 0, 0, 0], ["Er", "1b", "1/3", "2/3", 0.4349], ["O", "1a", 0, 0, 0.3481], ["O", "1b", "1/3", "2/3", 0.0889], ["S", "1c", "2/3", "1/3", 0.7167]]}}, "values": {"formation_energy_eV_per_atom": -3.58, "energy_above_hull_meV_per_atom": 0, "band_gap_eV": 3.43, "gap_is_direct": false, "least_direct_gap_eV": 3.68, "density_g_per_cm3": 8.26, "volume_Å3_per_atom": 15.92, "magnetic_order_without_4f_moments": "none", "dimensions_of_bonding": 3, "is_polar": true, "nearest_neighbours_Å": {"Er–O": 2.24, "Ho–O": 2.24, "Er–S": 2.85}, "neighbours": {"Ho": "4 O (3 at 2.24 and 1 at 2.27 Å) and 3 S at 2.85 Å", "Er": "4 O (3 at 2.24 and 1 at 2.25 Å) and 3 S at 2.85 Å", "O1": "3 Er at 2.24 Å and 1 Ho at 2.27 Å", "O2": "3 Ho at 2.24 Å and 1 Er at 2.25 Å", "S": "3 Er at 2.85 Å and 3 Ho at 2.85 Å"}, "shortest_distances_of_other_pairs_Å": {"Ho–Er": 3.56, "Ho–Ho": 3.75, "Er–Er": 3.75}, "lowest_mixture_of_other_formulas": [{"formula": "Er2O2S", "space_group": "P-3m1", "share_of_atoms": 0.5, "formation_energy_eV_per_atom": -3.585, "structure_is_from": "the Materials Project"}, {"formula": "Ho2O2S", "space_group": "P-3m1", "share_of_atoms": 0.5, "formation_energy_eV_per_atom": -3.575, "structure_is_from": "the Materials Project"}], "energy_above_that_mixture_meV_per_atom": 0}, "notes_on_the_results": {"notes": ["Through its 4 O and 3 S, Ho shares edges with 6 Ho and 6 Er, and corners with 3 Er. Through its 4 O and 3 S, Er shares edges with 6 Ho and 6 Er, and corners with 3 Ho.", "The formation energy is relative to hcp Ho (taken without spin, though weak 5d moments would lower that metal by about 20 meV per atom in r²SCAN with 4f frozen), hcp Er (taken without spin, though weak 5d moments would lower that metal by about 20 meV per atom in r²SCAN with 4f frozen), O₂ molecules and orthorhombic S₈.", "No moments survive from a start with parallel spins.", "The band gap is indirect, from A to K. The least direct gap lies at Γ."]}, "run_times": {"relaxation_and_ground_state": ["The learned potential PET-OMat, first guess at the structure, which DFT may not use (5 atoms): 11 s on 4 vCPUs (AMD EPYC).", "Our DFT code, r²SCAN single point, 2 runs (5 atoms): 7 s (144 k-points, spin-polarised) and 10 s (576 k-points) on 4 vCPUs (Intel Xeon).", "Our DFT code, r²SCAN relaxation (5 atoms, 144 k-points, 6 steps): 8 s on 4 vCPUs (Intel Xeon).", "Our DFT code, r²SCAN single point with band energies, 3 runs (5 atoms, 144 k-points): from 7 s (bands at 9 k-points) to 18 s (bands at 126 k-points) on 4 vCPUs (Intel Xeon), summing to 35 s.", "Together these used 4.7 vCPU-minutes."]}}